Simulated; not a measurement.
{"formula": "MoRhP", "space_group": "Pnma", "property": "electron–phonon coupling and superconductivity", "method": {"name": "Harmonic phonons and their coupling to the electrons by linear response in r²SCAN, without spin–orbit coupling, and then the isotropic Eliashberg equations, with an assumed μ* of 0.13, the conventional value (arXiv:cond-mat/9604124), which we take at the phonons' root mean square energy", "program": "dft", "known_error": "In our tests on 39 superconductors it gave 0.3 to 5.5 times the measured transition temperature, and typically 1.3 times, on 20 its λ was typically 1.5 times the value inferred from experiment, and a few metals that hardly superconduct, or don't, got transitions of up to 12 K."}, "notes": ["The mesh of phonons stands for a supercell 12 Å wide. The electrons' smearing of 0.4 eV, with which the phonons were calculated, can hide a weak charge-density wave. For the sums over the Fermi surface, the phonons and their coupling were interpolated onto a much denser mesh.", "A transition temperature of zero means that none was found down to 0.1 K."], "structure": {"cell": {"a": 5.947, "b": 3.919, "c": 6.978}, "sites": [["Mo", "4c", 0.0332, 0.25, 0.1638], ["Rh", "4c", 0.1374, 0.25, 0.5725], ["P", "4c", 0.2488, 0.25, 0.8852]], "relaxed_in": "r²SCAN", "starting_structure": "a calculated one from the Materials Project"}, "values": {"electron_phonon_coupling_lambda": 0.3, "lambda_by_the_element_that_moves": {"Mo": 0.13, "Rh": 0.12, "P": 0.06}, "three_lowest_branches_share_of_lambda_percent": 19, "most_strongly_coupled_share_of_the_zone_that_gives_half_of_lambda_percent": 35, "superconducting_temperature_K": 0.0, "superconducting_temperature_at_other_mu_star_K": {"0.10": 0.11, "0.16": 0}, "superconducting_temperature_anisotropic_K": 0.0, "sommerfeld_coefficient_with_phonon_enhancement_mJ_per_K2_per_mol_of_formula_units": 3.1, "states_of_both_spins_at_fermi_level_per_eV_per_atom": 0.33, "plasma_energy_eV": 2.4, "root_mean_square_fermi_speed_1e6_m_per_s": 0.3, "coupling_weighted_logarithmic_mean_phonon_energy_meV": 21, "coupling_weighted_root_mean_square_phonon_energy_meV": 25, "lambda_times_mean_square_phonon_energy_meV2": 200, "phonon_energy_below_which_half_of_lambda_lies_meV": 21, "highest_phonon_energy_meV": 57}, "ground_state": {"method": "r²SCAN", "program": "dft", "energy_above_hull_meV_per_atom": 16, "magnetic_order": "none"}, "notes_on_the_results": {"notes": ["With an eighth of the points on the mesh for the Fermi surface, λ comes out 1% lower. The full mesh's density of states is within 3% of the converged one. The phonons' own mesh wasn't refined. At q = (0, 0, 0.5), q = (0, 0.5, 0), q = (0, 0.5, 0.5), q = (0.5, 0, 0.5), q = (0.5, 0.5, 0) and q = (0.5, 0.5, 0.5) in the reciprocal axes of the cell that is given, where a distortion would double the primitive cell, the phonons are merely interpolated, so an instability there could be missed."]}, "run_times": {"this_property": ["r²SCAN single point, 2 runs (12 atoms): 7 s (60 k-points) and 26 s (540 k-points) on 4 vCPUs (Intel Xeon).", "r²SCAN relaxation (12 atoms, 224 k-points, 2 steps): 8 s on 16 vCPUs (AMD EPYC).", "r²SCAN DFPT electron–phonon coupling with its ground state, Boltzmann resistivity and Eliashberg equations (12 atoms, 324 k-points, 12-point q-mesh, 6,144-point fine k- and q-mesh): 27 min on 60 vCPUs (Intel Xeon).", "Together these used 27 vCPU-hours."]}}